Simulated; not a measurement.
{"compound": "Ga2(C10H22N2O2)(iPr)4", "formula": "C22H50Ga2N2O2", "g_per_mol": 514.1, "ligands_with_charges_guessed_from_their_bond_lengths": {"C10H22N2O2": "CC(C)(C)N([O-])CCN([O-])C(C)(C)C, bound by 2 N and 2 O to 2 metal atoms", "iPr": "C[CH-]C, bound by 1 C"}, "crystal": "The start is a measured structure (at 163 K, Bösing et al., 2008, doi:10.1039/b718268f; COD 7003670). As it's used here, it's in P2_1/c and is made of molecules, with 4 C22H50Ga2N2O2 in a primitive cell.", "method": "Plane-wave PAW DFT in VASP 6.6.1, at 520 eV, without spin–orbit coupling. rev-vdW-DF2 relaxed the crystal, with its cell and in its starting symmetry unless a mode at Γ proved clearly unstable, and the free molecule. r²SCAN-D4, r²SCAN+rVV10 and, in all but the dearest crystals, PBE0-D4 are single points on those structures. The compound is taken to stay this crystal and to evaporate whole: melting, other crystal forms, the loss of a ligand and decomposition weren't calculated, so a value doesn't show that it can be sublimed. Each molecule is in a cube that keeps it over 9 Å from its images, with a dipole correction. The crystal's k-mesh is 2×1×1 for its energies, in a primitive cell of 9.4×14.3×20.3 Å, and repeats over at least 10.5 Å for its relaxation. PBE0's exact exchange is cut off at 7 Å in both phases. No larger or smaller molecule was tried in the vapour. Its vibrations weren't calculated, so it has no vapour pressure, and the crystal's stability is untested.", "known_errors": ["In a check against measurements, rev-vdW-DF2 met our marks for enthalpies and temperatures, but missed our mark for changes between like compounds. They're mostly halides, carbonyls, cyclopentadienyls and β-diketonates, with no amide or alkoxide. Some vibrations, single points and gases' shapes were redone after its first scores.", "On 69 measured crystals the enthalpy's mean error was 13% in rev-vdW-DF2, 13% in r²SCAN-D4, 19% in r²SCAN+rVV10 and 11% in PBE0-D4, with biases of +8%, +3%, +17% and +3%. Part of that is the measurements', as two of one compound differ by 13% on average, in the 39 that have several. In rev-vdW-DF2 the change between 92 like pairs was off by 14 kJ/mol (81% of its mean size), with the right sign in 40 of the 53 changes of 10 kJ/mol or more.", "On 29, the kelvins at which a measured pressure is reached were off by 8%, 12%, 8% and 12%, in that order of methods, and the pressures by a mean 1.0, 1.6, 1.0 and 1.7 powers of ten. For the 16 metal-organics, hypothetical packings included, log10 of the calculated pressure over the measured one averaged +1.2, +1.9, +0.1 and +2.4, and 9 M(acac)3's entropies of sublimation were 12 to 20% too high, which r²SCAN+rVV10's high enthalpies offset.", "Hypothetical packings were off by 24% in 25 enthalpies and 15% in 6 temperatures, in rev-vdW-DF2. The worst temperature, ZrBr4's, was off by -44%.", "A second DFT program, our DFT code, repeated 44 early crystals' static energies on the same structures. It differed by a mean 1.5% in r²SCAN+rVV10, but was always lower in rev-vdW-DF2: by 4 to 7% for compounds with carbon, and by up to 18% for halides.", "In small crystals, 680 eV (six tested) or finer grids (five) moved the static energies by 0.6% at most. Another 3 Å on the least vacuum and the mesh's least repeat (eleven) moved them by up to 0.3%, or 2% in SbI3. A larger cell for the vibrations moved six crystals' entropies by up to 1.6%, and their lowest optical modes by up to 7%, but in 39 whose first cell had forces of over 0.04 eV/Å it moved the entropy by up to 6%, and in 17 of those a low mode by 10 to 58%. ", "For a random 30 early molecules of over 35 atoms, a longer search of the gas's shapes, from another seed, gained at most 0.6 kJ/mol (0.3% of the static energy). "], "spin": {"net_unpaired_electrons": "0", "about": "No other spin of the crystal's own molecule was calculated."}, "sublimation": [{"change": "Ga2(C10H22N2O2)(iPr)4, crystal → Ga2(C10H22N2O2)(iPr)4, gas", "static_energy_kJ_per_mol": {"rev-vdW-DF2": 144.4, "r²SCAN-D4": 128.3, "r²SCAN+rVV10": 148.6, "PBE0-D4": 120.1, "range": "28.5 kJ/mol, 21% of their mean size"}, "enthalpy_at_298_K_kJ_per_mol_guessed_as_2RT_less": {"rev-vdW-DF2": 139.4, "r²SCAN-D4": 123.4, "r²SCAN+rVV10": 143.7, "PBE0-D4": 115.1, "range": "28.6 kJ/mol, 22% of their mean size"}}], "parts_of_the_first_static_energy_kJ_per_mol": {"parting_the_rigid_molecules_in_rev-vdW-DF2": 152.3, "their_relaxing_in_the_gas_in_rev-vdW-DF2": -7.9, "the_D4_term_of_r²SCAN-D4": 90.9, "the_D4_term_of_PBE0-D4": 138.3}, "in_rev-vdW-DF2": {"mean_bonds_Å": {"measured": {"Ga–O": 1.909, "Ga–C": 2.001, "Ga–N": 2.095}, "relaxed_crystal": {"Ga–O": 1.948, "Ga–C": 2.015, "Ga–N": 2.122}, "gas": {"Ga–O": 1.937, "Ga–C": 2.015, "Ga–N": 2.145}}, "crystal": {"density_g_per_cm3": 1.31, "short_contacts_between_molecules_Å": {"C···H": 2.64, "H···H": 2.17, "C···C": 3.32}, "space_group": "P2_1/c", "hall_symbol": "-P 2ybc", "cell_Å_and_degrees": [20.285, 9.391, 14.283, 90.0, 106.617, 90.0], "fractional_sites": "Ga 0.8423 0.0671 0.1651; Ga 0.6516 0.1112 0.1191; O 0.7613 0.9542 0.1003; O 0.7293 0.2335 0.1798; N 0.7831 0.2587 0.1344; N 0.7047 0.0188 0.0275; C 0.8369 0.3926 0.2873; C 0.7676 0.5246 0.1400; C 0.8826 0.4202 0.1442; C 0.6039 0.9617 0.8848; C 0.7168 0.8362 0.9047; C 0.6455 0.7865 0.0189; C 0.9790 0.1057 0.1167; C 0.9229 0.8642 0.1018; C 0.9394 0.0445 0.3644; C 0.8448 0.8628 0.3207; C 0.5531 0.3185 0.1388; C 0.5626 0.3190 0.9678; C 0.5741 0.9235 0.2180; C 0.6774 0.0495 0.3242; C 0.7501 0.2697 0.0274; C 0.7339 0.1272 0.9749; C 0.8173 0.4002 0.1757; C 0.6682 0.9003 0.9579; C 0.9103 0.0257 0.0885; C 0.8641 0.0180 0.3075; C 0.5661 0.2263 0.0570; C 0.6469 0.9762 0.2257; H 0.7911 0.3734 0.3117; H 0.8606 0.4944 0.3176; H 0.8745 0.3073 0.3160; H 0.7177 0.5030 0.1537; H 0.7588 0.5467 0.0617; H 0.7895 0.6218 0.1800; H 0.9209 0.3374 0.1759; H 0.9054 0.5240 0.1713; H 0.8734 0.4204 0.0643; H 0.5748 0.8731 0.8416; H 0.5700 0.0142 0.9222; H 0.6154 0.0371 0.8326; H 0.7298 0.9123 0.8540; H 0.6916 0.7448 0.8608; H 0.7647 0.7992 0.9573; H 0.6052 0.8277 0.0495; H 0.6890 0.7499 0.0789; H 0.6235 0.6955 0.9716; H 0.0162 0.0549 0.0834; H 0.0032 0.1060 0.1965; H 0.9736 0.2174 0.0920; H 0.9549 0.8246 0.0562; H 0.8745 0.8027 0.0822; H 0.9506 0.8382 0.1785; H 0.9485 0.0204 0.4431; H 0.9562 0.1552 0.3592; H 0.9741 0.9749 0.3381; H 0.8534 0.8371 0.3991; H 0.8769 0.7881 0.2929; H 0.7906 0.8400 0.2821; H 0.5039 0.3773 0.1134; H 0.5942 0.3990 0.1636; H 0.5512 0.2558 0.2033; H 0.5113 0.3697 0.9399; H 0.5722 0.2593 0.9066; H 0.6003 0.4069 0.9864; H 0.5742 0.8467 0.2769; H 0.5491 0.8699 0.1482; H 0.5403 0.0121 0.2259; H 0.6471 0.1445 0.3310; H 0.7307 0.0845 0.3333; H 0.6771 0.9790 0.3863; H 0.7846 0.3275 0.9936; H 0.7030 0.3334 0.0171; H 0.6970 0.1489 0.9033; H 0.7804 0.0804 0.9623; H 0.8846 0.0458 0.0101; H 0.8309 0.0880 0.3368; H 0.5247 0.1452 0.0362; H 0.6797 0.8848 0.2199"}, "gas": {"Ga2(C10H22N2O2)(iPr)4": {"search": "The learned potential OrbMol-v2 relaxed 40 shaken starts, with any groups turned, and no other isomer tried. DFT relaxed the shape that it has in the crystal's start, and the potential's lowest. They ended within 0.3 kJ/mol.", "ligand_atoms_at_bonding_distance": "Ga has 2 C and 1 N and 1 O (×2)", "dipole_D": 4.43, "structure_Å": "Ga -1.731 0.726 0.372; Ga 1.622 -1.020 0.041; O 0.023 1.011 1.161; O -0.114 -1.256 -0.769; N -0.821 -0.154 -1.364; N 1.213 1.058 0.357; C -2.661 -1.745 -1.761; C -0.866 -1.508 -3.491; C -2.536 0.340 -3.129; C 3.597 1.803 0.415; C 1.799 3.318 1.322; C 2.400 1.215 2.523; C -4.096 2.405 -0.289; C -2.201 3.587 0.847; C -4.070 -0.639 1.641; C -1.973 -0.457 3.014; C 2.953 -2.895 -1.667; C 3.401 -0.560 -2.463; C 2.891 -2.586 2.205; C 0.566 -3.288 1.538; C 0.178 0.784 -1.939; C 0.851 1.713 -0.927; C -1.714 -0.763 -2.454; C 2.252 1.866 1.146; C -2.569 2.491 -0.162; C -2.538 -0.636 1.598; C 3.141 -1.432 -1.234; C 1.518 -2.099 1.727; H -2.097 -2.510 -1.212; H -3.290 -2.236 -2.518; H -3.327 -1.224 -1.056; H -0.227 -2.254 -2.999; H -0.235 -0.827 -4.083; H -1.536 -2.026 -4.193; H -3.045 0.976 -2.392; H -3.308 -0.134 -3.753; H -1.934 0.979 -3.791; H 3.918 0.765 0.244; H 3.588 2.332 -0.550; H 4.358 2.291 1.043; H 1.755 3.868 0.370; H 2.521 3.840 1.969; H 0.814 3.353 1.806; H 2.769 0.183 2.441; H 1.441 1.203 3.054; H 3.131 1.790 3.111; H -4.520 3.360 -0.652; H -4.559 2.200 0.690; H -4.437 1.613 -0.975; H -2.671 4.552 0.579; H -1.116 3.751 0.914; H -2.552 3.330 1.862; H -4.442 -1.460 2.282; H -4.536 -0.763 0.650; H -4.460 0.300 2.069; H -0.875 -0.486 3.026; H -2.347 -1.251 3.689; H -2.284 0.508 3.452; H 3.805 -3.246 -2.280; H 2.042 -3.013 -2.279; H 2.861 -3.581 -0.810; H 4.326 -0.875 -2.983; H 3.515 0.509 -2.223; H 2.588 -0.656 -3.204; H 3.360 -3.259 1.467; H 2.805 -3.157 3.148; H 3.604 -1.764 2.387; H 0.942 -3.992 0.775; H -0.436 -2.964 1.219; H 0.458 -3.860 2.479; H -0.321 1.429 -2.677; H 0.930 0.178 -2.464; H 1.762 2.099 -1.408; H 0.199 2.567 -0.685; H -2.151 2.776 -1.148; H -2.188 -1.608 1.208; H 4.040 -1.386 -0.588; H 1.085 -1.433 2.493"}}}, "run_times": ["r²SCAN single point on a molecule, to choose its spin, in VASP (78 atoms): 49 s on 32 vCPUs (AMD EPYC).", "rev-vdW-DF2 relaxation of a crystal and its cell in VASP (312 atoms): 5,167 s on 32 vCPUs (AMD EPYC).", "single points on a crystal, up to r²SCAN+rVV10, in VASP (312 atoms): 1,272 s on 32 vCPUs (Intel Xeon).", "single points on a crystal, up to PBE0, in VASP (312 atoms): 4,795 s on 32 vCPUs (AMD EPYC).", "rev-vdW-DF2 single point on a molecule in its crystal's shape, in VASP (78 atoms): 176 s on 32 vCPUs (AMD EPYC).", "a search of a molecule's shapes, with the learned potential OrbMol-v2 (78 atoms): 336 s on 8 vCPUs (AMD EPYC).", "rev-vdW-DF2 relaxation of a molecule in VASP, 2 runs (78 atoms): 587 to 650 s each on 32 vCPUs (AMD EPYC, Intel Xeon).", "single points on a molecule, up to r²SCAN+rVV10, in VASP (78 atoms): 968 s on 32 vCPUs (AMD EPYC).", "single points on a molecule, up to PBE0, in VASP (78 atoms): 1,154 s on 32 vCPUs (AMD EPYC)."]}